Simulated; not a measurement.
{"formula": "CsLiCeBr5", "space_group": "C2/c", "property": "Bader charges", "method": {"name": "r²SCAN+U (U = 1 eV on Ce), with Bader's analysis of the density", "program": "our DFT code", "known_error": "In our tests on over 100 crystals, our DFT code's and VASP's mean charges of an element differed by 0.01 e in the median, and by about 0.3 e at most, in perchlorates, where our DFT code's match a calculation with all the electrons."}, "notes": ["Sites are numbered by element in the order of the structure's list, and are given only where an element's atoms differ by 0.05 e or more.", "A Bader charge is not an oxidation state: in a salt it's usually smaller, and in an alloy it also counts how the atoms share the space.", "Our own script averages the atoms' charges, and gives any maximum of the density on a bond between two like atoms of a non-metal or metalloid to those atoms.", "The remaining notes are on the crystal's structure and ground state.", "In our tests on UO₂, CeO₂ and CeF₃, the gap in r²SCAN+U was about 1 to 3 eV too narrow (against the measured gaps in Chen and Kaltsoyannis, J. Phys. Chem. C 126, 11426, 2022; Lukens et al., Chemical Science, 2023; and Itoh et al., Journal of Luminescence, 2009).", "r²SCAN+U can choose the wrong magnetic order, or give one to a crystal that really has none."], "caution": "The crystal's structure or ground state is in some doubt; see the notes after the results.", "structure": {"cell": {"a": 9.684, "b": 13.071, "c": 10.9, "beta": 112.55}, "sites": [["Cs", "4e", 0, 0.3504, 0.25], ["Li", "4e", 0, 0.6921, 0.25], ["Ce", "4a", 0, 0, 0], ["Br", "4e", 0, 0.079, 0.25], ["Br", "8f", 0.1048, 0.2031, 0.6074], ["Br", "8f", 0.1944, 0.4257, 0.9252]], "relaxed_in": "r²SCAN+U (U = 1 eV on Ce)", "starting_structure": "a calculated one from the Alexandria database"}, "values": {"mean_charges_e": {"Cs": 0.87, "Li": 0.91, "Ce": 2.01, "Br": -0.76}, "charges_of_unlike_sites_e": {"Br1": -0.7, "Br2": -0.77, "Br3": -0.77}, "mean_basin_volumes_Å3": {"Cs": 40.7, "Li": 4.1, "Ce": 21.1, "Br": 45.8}}, "ground_state": {"method": "r²SCAN+U", "program": "our DFT code", "energy_above_hull_meV_per_atom": 42, "magnetic_order": "antiferromagnetic", "kind_of_order_is_decided_in_this_method": false}, "notes_on_the_results": {"notes": ["The basins leave out 7% of the cell, where the density is under 0.001 electrons per bohr³.", "The remaining notes are on the crystal's structure and ground state.", "The magnetic order is undecided, since the lowest states are too close to rank with confidence.", "The gap depends on the order: in r²SCAN+U and on the same k-points, another state, with a net moment of 1.0 μB per formula unit, has a gap that is 0.05 eV narrower."]}, "run_times": {"this_property": ["Our DFT code, r²SCAN+U single point with Bader charges (16 atoms, 63 k-points, spin-polarised): 57 s on 16 vCPUs (AMD EPYC)."]}}